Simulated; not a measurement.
{"formula": "TaMo2B2", "space_group": "P4/mbm", "property": "relaxed structure and formation energy", "method": {"name": "r²SCAN", "program": "dft", "known_error": "On alloys and other crystals with few anions or none in our tests, it missed measured formation enthalpies by 0.05 eV per atom and volumes by 1.5% on average. Its competing phases and elements may have used one too. Put on one zero, their energies agreed within 0.13 meV per atom in nine of ten, but about one magnetic run in fifty ended in another state."}, "notes": ["A learned potential took the relaxation's first steps, and DFT finished it. No distortion of lower symmetry was looked for, except any that an order of spins or orbitals brings, so the crystal may be unstable against one.", "The values with spin–orbit coupling rest on a further run, with no atom moved. All the others leave it out.", "The hull is built from a list of measured and predicted phases of these elements, in the same method. Most of those were relaxed by a learned potential and then loosely by DFT, which in a few left the potential's cell as it was.", "In our tests the cohesive energies of 22 transition metals missed by 0.4 eV per atom on average, and a compound carries its elements' errors in proportion.", "The states at the Fermi level are averaged over about 0.1 eV.", "The formation energy is relative to bcc Ta, bcc Mo and α-rhombohedral B.", "Our list of phases has no other structure of this formula, so none was compared."], "values": {"formation_energy_eV_per_atom": -0.498, "energy_above_hull_meV_per_atom": 97, "cohesive_energy_eV_per_atom": 6.82, "band_gap_eV": 0.0, "states_at_fermi_level_per_eV_per_atom": 0.48, "unenhanced_sommerfeld_coefficient_mJ_per_K2_per_mol_of_atoms": 1.13, "density_g_per_cm3": 11.13, "volume_Å3_per_atom": 11.77, "magnetic_order": "none", "formation_energy_with_spin_orbit_eV_per_atom": -0.501, "band_gap_with_spin_orbit_eV": 0.0, "states_at_fermi_level_with_spin_orbit_per_eV_per_atom": 0.44, "dimensions_of_bonding": 3, "is_polar": false, "nearest_neighbours_Å": {"B–B": 1.91, "Mo–B": 2.38, "Ta–B": 2.47}, "neighbours": {"Ta": "4 B at 2.47 Å, 8 Mo at 2.75 Å and 2 Ta at 3.17 Å", "Mo": "6 B (4 at 2.38 and 2 at 2.44 Å), 4 Ta at 2.75 Å and 7 Mo (1 at 3.00, 2 at 3.17 and 4 at 3.18 Å)", "B": "1 B at 1.91 Å, 6 Mo (4 at 2.38 and 2 at 2.44 Å) and 2 Ta at 2.47 Å"}, "lowest_mixture_of_other_formulas": [{"formula": "Ta2MoB2", "space_group": "P4/mbm", "share_of_atoms": 0.5, "formation_energy_eV_per_atom": -0.769, "structure_is_by_analogy": true}, {"formula": "MoB", "space_group": "I4_1/amd", "share_of_atoms": 0.4, "formation_energy_eV_per_atom": -0.525, "structure_is_from": "the Materials Project"}, {"formula": "Mo", "share_of_atoms": 0.1}], "energy_above_that_mixture_meV_per_atom": 97}, "structure": {"cell": {"a": 6.093, "c": 3.172}, "sites": [["Ta", "2a", 0, 0, 0], ["Mo", "4h", 0.1741, 0.6741, 0.5], ["B", "4g", 0.3894, 0.8894, 0]], "relaxed_in": "r²SCAN", "before_relaxation": {"source": "a calculated one from the Materials Project", "space_group": "P4/mbm", "cell": {"a": 6.127, "c": 3.192}, "sites": [["Ta", "2a", 0, 0, 0], ["Mo", "4h", 0.1738, 0.6738, 0.5], ["B", "4g", 0.3907, 0.8907, 0]]}}, "notes_on_the_results": {"notes": ["The relaxed crystal is itself among the listed phases, one from the Materials Project, and the Materials Project or the COD lists a sample in its space group.", "No lower state came from starting with parallel or opposed spins."]}, "run_times": {"relaxation_and_ground_state": ["r²SCAN single point, 12 runs: from 7 s (10 atoms, 72 k-points, spin-polarised) to 23 s (20 atoms, 128 k-points, spin-polarised, light settings) on 4 vCPUs (AMD EPYC), summing to 2.7 min.", "r²SCAN single point (20 atoms, 160 k-points, spin-polarised, light settings): 7 s on 16 vCPUs (AMD EPYC).", "r²SCAN relaxation (10 atoms, 288 k-points, 5 steps): 18 s on 4 vCPUs (AMD EPYC).", "r²SCAN relaxation (10 atoms, 704 k-points, 3 steps): 9 s on 16 vCPUs (AMD EPYC).", "r²SCAN single point with band energies (10 atoms, 384 k-points, bands at 198 k-points): 6 s on 16 vCPUs (AMD EPYC).", "r²SCAN single point with density of states (10 atoms, 225 k-points, 1,800-point k-mesh for the density of states): 13 s on 4 vCPUs (AMD EPYC).", "r²SCAN+SOC single point with density of states (10 atoms, 225 k-points, 1,800-point k-mesh for the density of states): 15 s on 16 vCPUs (AMD EPYC).", "Together these used 23 vCPU-minutes."]}}